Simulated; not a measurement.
{"formula": "Sc2W4Ga3C3", "space_group": "C2/c", "property": "relaxed structure and formation energy", "method": {"name": "r²SCAN", "program": "our DFT code", "known_error": "On alloys and other crystals with few anions or none in our tests, it missed measured formation enthalpies by 0.05 eV per atom and volumes by 1.5% on average. Its competing phases and elements may have used any of our builds. Put on one zero, their energies agreed within 0.13 meV per atom in nine of ten, but about one magnetic run in fifty ended in another state."}, "notes": ["A learned potential took the relaxation's first steps, and DFT finished it. No distortion of lower symmetry was looked for, except any that an order of spins or orbitals brings, so the crystal may be unstable against one.", "The values with spin–orbit coupling rest on a further run, with no atom moved. All the others leave it out. In our tests on six compounds, our DFT code and VASP differed by 0.01 eV per atom on average in the coupling's effect on the formation energy.", "The hull is built from a list of measured and predicted phases of these elements, in the same method. Most of those were relaxed by a learned potential and then loosely by DFT, which in a few left the potential's cell as it was.", "In our tests the cohesive energies of 22 transition metals missed by 0.4 eV per atom on average, and a compound carries its elements' errors in proportion.", "The states at the Fermi level are averaged over about 0.1 eV.", "A label such as W1 counts that element's sites, in the structure's order.", "Our list of phases has no other structure of this formula, so none was compared."], "values": {"formation_energy_eV_per_atom": -0.356, "energy_above_hull_meV_per_atom": 28, "cohesive_energy_eV_per_atom": 6.3, "band_gap_eV": 0.0, "states_at_fermi_level_per_eV_per_atom": 0.42, "unenhanced_sommerfeld_coefficient_mJ_per_K2_per_mol_of_atoms": 0.98, "density_g_per_cm3": 10.59, "volume_Å3_per_atom": 13.99, "magnetic_order": "none", "formation_energy_with_spin_orbit_eV_per_atom": -0.343, "band_gap_with_spin_orbit_eV": 0.0, "states_at_fermi_level_with_spin_orbit_per_eV_per_atom": 0.41, "dimensions_of_bonding": 3, "is_polar": false, "nearest_neighbours_Å": {"W–C": 2.07, "Sc–C": 2.31, "Ga–Ga": 2.73}, "neighbours": {"Sc": "3 C (2 at 2.31 and 1 at 2.35 Å), 6 Ga at 3.01 to 3.57 Å, 8 W at 3.06 to 3.20 Å and 1 Sc at 3.41 Å", "W1 and W2": "3 C at 2.07 to 2.14 Å, 3 Ga at 2.74 to 2.78 Å, 5 W at 2.82 to 3.17 Å and 4 Sc at 3.06 to 3.20 Å", "Ga1": "4 Ga (2 at 2.73 and 2 at 2.74 Å), 4 W (2 at 2.76 and 2 at 2.78 Å) and 2 Sc at 3.08 Å", "Ga2": "4 Ga (1 at 2.73 and 3 at 2.74 Å), 4 W at 2.74 to 2.77 Å and 3 Sc (1 at 3.01, 1 at 3.09 and 1 at 3.45 Å)", "C1": "4 W at 2.07 Å and 2 Sc at 2.35 Å [CW₄Sc₂ octahedron, angles 86 to 94°]", "C2": "4 W (2 at 2.07 and 2 at 2.14 Å) and 2 Sc at 2.31 Å [CW₄Sc₂ octahedron, angles 83 to 98°]"}, "lowest_mixture_of_other_formulas": [{"formula": "WC", "space_group": "P-6m2", "share_of_atoms": 0.4, "formation_energy_eV_per_atom": -0.177, "structure_is_from": "the Materials Project"}, {"formula": "ScGa2", "space_group": "Imma", "share_of_atoms": 0.3, "formation_energy_eV_per_atom": -0.624, "structure_is_from": "the Materials Project"}, {"formula": "Sc4W2Ga3C3", "space_group": "C2/c", "share_of_atoms": 0.2, "formation_energy_eV_per_atom": -0.629, "structure_is_from": "OQMD"}, {"formula": "W", "share_of_atoms": 0.1}], "energy_above_that_mixture_meV_per_atom": 28}, "structure": {"cell": {"a": 9.334, "b": 5.409, "c": 13.701, "beta": 103.85}, "sites": [["Sc", "8f", 0.0414, 0.0807, 0.8898], ["W", "8f", 0.1111, 0.4069, 0.08], ["W", "8f", 0.227, 0.4217, 0.4201], ["Ga", "4e", 0, 0.4645, 0.25], ["Ga", "8f", 0.226, 0.1393, 0.2516], ["C", "4c", 0.25, 0.25, 0], ["C", "8f", 0.0832, 0.2494, 0.4998]], "relaxed_in": "r²SCAN", "before_relaxation": {"source": "a calculated one from the Open Quantum Materials Database", "space_group": "C2/c", "cell": {"a": 9.382, "b": 5.436, "c": 13.8, "beta": 103.81}, "sites": [["Sc", "8f", 0.0422, 0.0811, 0.8909], ["W", "8f", 0.1111, 0.4074, 0.0802], ["W", "8f", 0.2267, 0.4215, 0.42], ["Ga", "4e", 0, 0.4659, 0.25], ["Ga", "8f", 0.2249, 0.138, 0.2515], ["C", "4c", 0.25, 0.25, 0], ["C", "8f", 0.0831, 0.2489, 0.4999]]}}, "notes_on_the_results": {"notes": ["Through its 3 C, Sc shares edges with 1 Sc and 2 W, and corners with 1 Sc (Sc–C–Sc 180°) and 8 W. Through its 3 C, each W shares edges with 1 Sc and 2 W, and corners with 4 Sc and 5 W (W–C–W 94 to 180°). That count leaves out Ga.", "The formation energy is relative to hcp Sc (ferromagnetic in r²SCAN, unlike the real metal; the moments lower that metal by about 40 meV per Sc atom), bcc W, α-Ga and graphite.", "No lower state came from starting with parallel or opposed spins."]}, "run_times": {"relaxation_and_ground_state": ["The learned potential PET-MAD, first guess at the structure, which DFT may not use (24 atoms): 26 s on 4 vCPUs (Intel Xeon).", "Our DFT code, r²SCAN single point, 12 runs: from 8 s (24 atoms, 96 k-points, light settings) to 56 s (48 atoms, 48 k-points, spin-polarised, light settings) on 16 vCPUs (Intel Xeon), summing to 4.9 min.", "Our DFT code, r²SCAN relaxation (24 atoms, 120 k-points, 6 steps): 38 s on 16 vCPUs (Intel Xeon).", "Our DFT code, r²SCAN single point with band energies (24 atoms, 144 k-points, bands at 215 k-points): 40 s on 16 vCPUs (Intel Xeon).", "Our DFT code, r²SCAN single point with density of states (24 atoms, 54 k-points, 432-point k-mesh for the density of states): 21 s on 16 vCPUs (Intel Xeon).", "Our DFT code, r²SCAN+SOC single point with density of states (24 atoms, 54 k-points, 432-point k-mesh for the density of states): 96 s on 16 vCPUs (Intel Xeon).", "Together these used 2.2 vCPU-hours."]}}